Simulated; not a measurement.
{"material": "amorphous La₅₃Al₃₁Ti₁₆ oxide", "nominal_atomic_percent": {"Al": 12.02, "La": 20.54, "O": 61.24, "Ti": 6.2}, "how_its_cells_were_made": "The learned potential PET-MAD-S 1.6 cooled 6 melts of about 98 atoms (starting temperature 3500 to 4100 K) at 77 to 90 K/ps, with its pressure corrected to DFT's, to 45% of their starting temperature, and then to 300 K in a few ps. VASP, in r²SCAN+rVV10 without spin, then relaxed each glass's atoms and volume at 0 K. Springs kept the hot anions from pairing. So fast a quench leaves more disorder than a real glass has, and the composition may really crystallise or unmix.", "cell": "Number 3 of 6. One cell's values scatter about the glass's.", "atoms_in_the_cell": {"Al": 12, "La": 20, "O": 60, "Ti": 6}, "structure": {"method": "A learned potential's quench, last relaxed in r²SCAN+rVV10 by our DFT code.", "cubic_cell_side_angstrom": 11.375, "positions_angstrom": {"Al": [[0.45, 11.35, 3.6], [7.39, 8.39, 4.44], [8.81, 5.72, 9.29], [0.42, 3.37, 6.75], [3.61, 7.38, 4.38], [1.57, 10.04, 0.92], [2.92, 10.77, 4.5], [2.07, 2.69, 4.24], [8.96, 5.76, 2.84], [4.78, 6.2, 1.62], [1.21, 8.41, 3.33], [9.94, 8.01, 4.39]], "La": [[3.22, 1.77, 7.45], [1.31, 5.17, 2.21], [6.28, 3.96, 8.28], [4.73, 9.61, 2.04], [0.42, 4.75, 9.95], [4.02, 3.87, 10.93], [9.28, 5.19, 5.91], [0.6, 10.74, 9.04], [5.04, 9.84, 6.89], [2.59, 1.51, 1.56], [9.41, 8.5, 7.6], [6.22, 7.77, 9.97], [7.82, 4.08, 0.55], [2.54, 7.59, 10.85], [8.05, 11.23, 3.33], [10.13, 8.0, 0.4], [9.62, 1.88, 8.51], [5.73, 3.7, 3.77], [1.38, 6.88, 6.97], [9.9, 2.8, 3.58]], "O": [[6.42, 7.99, 5.82], [5.03, 0.33, 8.45], [8.45, 6.99, 4.0], [7.26, 5.64, 10.12], [3.28, 11.11, 6.19], [6.37, 4.96, 5.84], [6.61, 11.07, 5.63], [5.64, 4.69, 1.39], [3.22, 5.8, 0.91], [0.59, 2.2, 8.04], [10.23, 3.06, 6.01], [8.28, 8.95, 10.53], [7.62, 2.2, 7.42], [7.97, 4.34, 3.07], [8.86, 9.28, 4.97], [1.25, 9.9, 4.26], [0.55, 6.32, 0.36], [3.15, 10.49, 0.29], [10.07, 6.86, 9.65], [9.4, 10.74, 8.6], [6.37, 2.92, 10.47], [4.73, 6.55, 3.33], [9.5, 2.4, 1.26], [2.03, 6.19, 9.17], [9.38, 4.05, 9.51], [2.59, 0.37, 9.3], [6.99, 9.47, 8.38], [4.08, 9.2, 9.3], [10.46, 5.21, 3.57], [3.45, 3.17, 3.25], [0.34, 8.77, 7.86], [0.82, 11.29, 1.86], [4.13, 3.56, 8.68], [8.34, 6.24, 7.67], [1.77, 0.95, 4.3], [8.92, 6.16, 1.18], [10.22, 0.48, 3.92], [3.8, 6.85, 6.05], [6.04, 10.71, 10.82], [6.73, 1.42, 1.6], [0.09, 5.0, 7.37], [5.46, 6.38, 8.17], [5.16, 2.38, 5.95], [10.54, 7.24, 5.83], [9.29, 10.71, 1.29], [2.12, 8.64, 1.85], [3.83, 9.12, 4.35], [8.15, 0.9, 10.47], [4.37, 1.45, 11.31], [0.81, 3.03, 3.04], [10.89, 8.17, 2.95], [1.91, 3.35, 5.83], [6.79, 9.27, 3.09], [5.04, 7.62, 0.59], [1.9, 6.99, 4.09], [7.5, 2.01, 4.44], [10.89, 0.9, 10.49], [0.69, 9.33, 10.96], [1.84, 3.5, 0.21], [3.77, 0.0, 3.03]], "Ti": [[7.82, 10.45, 9.67], [6.71, 1.46, 5.98], [4.14, 10.96, 9.9], [5.57, 6.47, 6.42], [9.6, 0.82, 0.36], [6.23, 1.22, 11.31]]}}, "density": {"method": "The volume that VASP's r²SCAN+rVV10 gave after the learned potential's quench.", "known_error": "It was 4% from the measured density (root mean square) in 45 oxide glasses and dense films.", "g_per_cm3": 4.91}, "thermal_conductivity": {"method": "Calculated by the harmonic theory of Allen and Feldman, in r²SCAN+rVV10 without spin, by our plane-wave PAW DFT code. That relaxed the cell's atoms again at its volume, to 0.003 eV/Å, and found its force constants by perturbation theory, at 500 eV and Γ. They were interpolated to 4×4×4 wavevectors, with the long-ranged forces of the Born charges. A mode's diffusivity sums its couplings to the others by the heat flux, and we gave that sum's delta function a Gaussian's standard deviation of 1 meV, which is four spacings of the lower half of the modes. The modes have Bose–Einstein statistics, and the structure is frozen at every temperature. Anharmonicity, the long free paths of sound waves, any electrons' heat and a film's interfaces are left out.", "known_error": "It usually reads low, and it failed its check on films. For about 55 bulk oxide glasses at room temperature, it gave a median 0.8 of the measured value, and 0.65 to 1.1 for eight in ten. About a quarter of those were measured as diffusivities, which we multiplied by our own heat capacities. For 19 oxide and nitride films the median was 0.8 too, but that range was 0.5 to 1.6, and it predicted the changes between one laboratory's films no better than assuming none. In–Zn and In–Ga–Zn oxides read 0.45 to 0.75, and no oxide of Hf or Zr could be checked. Other temperatures are nearly unchecked, and the cold values can be much lower still, as Si₃N₄'s was at 100 K.", "cautions": ["Some of these results are doubtful; see the notes after them."], "at_300_k_w_per_m_k": 0.683, "along_x_y_and_z_at_300_k_w_per_m_k": [0.705, 0.701, 0.642], "by_temperature_w_per_m_k": {"100 K": 0.365, "150 K": 0.49, "200 K": 0.578, "250 K": 0.639, "300 K": 0.683, "400 K": 0.738, "500 K": 0.769, "600 K": 0.788}, "notes_on_the_results": {"cautions": ["In this cell, some interpolated modes away from Γ are imaginary, and are left out."]}}, "dielectric_response": {"method": "Perturbation theory in r²SCAN+rVV10 by our DFT code, on a shifted 2×2×2 mesh, with the ions' part from the harmonic modes at Γ. One soft mode can dominate that part in a cell.", "known_error": "These weren't themselves checked against measurements. In 356 oxide cells both constants were a median 2% above those of a method in VASP, whose static constant erred by about 25% against measured oxides. That one was 1.6 to 1.8 times too high for five of nine films with much La or Zr, and only 0.4 to 0.6 of the four highest measured constants, those of Nb₂O₅, SrTa₂O₆, LaLuO₃ and a bismuth borate.", "electronic_dielectric_constant": 3.69, "static_dielectric_constant": 19.8, "mean_born_charges_e": {"Al": 2.64, "La": 4.04, "O": -2.26, "Ti": 3.84}}, "run_times": ["r²SCAN+rVV10 relaxation, perturbation theory with a field and Allen–Feldman sums in our DFT code (98 atoms): 595 s on 16 vCPUs (AMD EPYC)."]}